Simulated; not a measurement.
{"formula": "YbFe6Ga6", "space_group": "Immm", "property": "electric field gradients and quadrupole couplings", "method": {"name": "r²SCAN", "program": "dft", "known_error": "In our tests on 74 crystals, none a known magnet or with a U, 83 quadrupole couplings lay typically 10% from the measured ones, but small ones can be far off, and in four salts with nearly degenerate d orbitals Fe's Mössbauer splittings were mostly 1.6 to 3 times too large."}, "notes": ["The gradients are for atoms at rest. Vzz is the tensor's principal value of largest size. A coupling is the size of eQVzz/h, for the isotope's tabulated quadrupole moment Q (Stone, IAEA, INDC(NDS)-0833, 2021). A site's number counts its element's sites in the structure's order.", "Spin–orbit coupling is left out, which can move the gradients at and beside Yb. In our tests it moved some heavy elements' by next to nothing, and Bi's in Bi₂Se₃ by over half.", "The gradients are those of the magnetic state, whose order, uneven filling of the orbitals or slight distortion can give a site a gradient or an asymmetry that the structure's symmetry forbids. Where it makes a site's atoms differ, the largest is given. An NQR line leaves out the hyperfine field of that order, which would split it.", "The remaining notes are on the crystal's structure and ground state.", "r²SCAN binds trivalent Yb too weakly, by about 0.6 eV for each Yb atom beyond its usual error, and divalent YbCl₂ by 0.4, in our tests against measurement. It also puts Yb's filled 4f levels too high, which narrows the gap of a compound of divalent Yb or closes it. r²SCAN puts the magnetic metals Cr, Fe and Co too low in energy beside many of their compounds, so one that has been made can seem unstable, most of all where that element is among its competing phases.", "r²SCAN can give a metal moments that are too large, or that the real one lacks, and can choose the wrong order."], "caution": "Some of these results are doubtful; see the notes after them.", "structure": {"cell": {"a": 4.995, "b": 8.524, "c": 8.593}, "sites": [["Yb", "2a", 0, 0, 0], ["Fe", "4h", 0, 0.2559, 0.5], ["Fe", "8k", 0.25, 0.25, 0.25], ["Ga", "4g", 0, 0.3299, 0], ["Ga", "4i", 0, 0, 0.3436], ["Ga", "4j", 0.5, 0, 0.1831]], "relaxed_in": "r²SCAN", "starting_structure": "a calculated one from the Materials Project"}, "values": {"sites": {"Yb": {"Vzz_1e21_V_per_m2": null}, "Fe1": {"Vzz_1e21_V_per_m2": -5.61, "asymmetry": 0.78}, "Fe2": {"Vzz_1e21_V_per_m2": -5.34, "asymmetry": 0.83}, "Ga1": {"Vzz_1e21_V_per_m2": 8.04, "asymmetry": 0.16, "Vzz_axis": "along b (towards a neighbouring Yb)", "isotope": "69Ga", "quadrupole_coupling_size_MHz": 33.2, "highest_NQR_line_MHz": 16.7}, "Ga2": {"Vzz_1e21_V_per_m2": -11.3, "asymmetry": 0.67, "Vzz_axis": "along b", "isotope": "69Ga", "quadrupole_coupling_size_MHz": 46.6, "highest_NQR_line_MHz": 25.0}, "Ga3": {"Vzz_1e21_V_per_m2": -11.2, "asymmetry": 0.61, "Vzz_axis": "along b", "isotope": "69Ga", "quadrupole_coupling_size_MHz": 46.3, "highest_NQR_line_MHz": 24.6}}}, "ground_state": {"method": "r²SCAN", "program": "dft", "energy_above_hull_meV_per_atom": 3, "magnetic_order": "ferromagnetic"}, "notes_on_the_results": {"notes": ["In 10²¹ V/m², Vzz comes out as −8.22 (asymmetry 0.20) at Yb. That isn't given as a value, since the f shell may be partly filled, and this calculation can't be relied on for which of its orbitals are filled.", "By Löwdin's projections, Ga1's p orbital along the axis of Vzz holds 0.69 electrons, and the two across it 0.83 each on average; Ga2's p orbital along the axis of Vzz holds 0.98 electrons, and the two across it 0.69 each on average; Ga3's p orbital along the axis of Vzz holds 0.98 electrons, and the two across it 0.72 each on average. These counts move charge from anions to cations, so they compare only between sites with like neighbours, and to about 0.03 electron. In our tests such counts followed large changes of a gradient, but not always those of about 10%.", "At Fe1 and Fe2, a coarser mesh of k-points may change the gradient by up to a quarter, or by 0.04 × 10²¹ V/m² where it is small.", "Where the asymmetry is near 1, Vzz's sign and axis say little.", "The remaining notes are on the crystal's structure and ground state.", "Spin–orbit coupling takes the ground state's density of states at the Fermi level from 0.50 to 0.83 per eV per atom. So large a change may come from a sharp peak, and is then unreliable."]}, "run_times": {"this_property": ["r²SCAN single point with electric field gradients (13 atoms, 1,215 k-points, spin-polarised): 3.2 min on 32 vCPUs (AMD EPYC).", "r²SCAN single point with electric field gradients (13 atoms, 500 k-points, spin-polarised): 2.5 min on 16 vCPUs (AMD EPYC).", "r²SCAN single point (13 atoms, 576 k-points, spin-polarised): 3.0 min on 16 vCPUs (AMD EPYC).", "Together these used 3.2 vCPU-hours."]}}